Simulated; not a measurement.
{"formula": "Sc5Pd4Au", "space_group": "P4/mmm", "property": "plasma frequency and Fermi velocity", "method": {"name": "r²SCAN", "program": "The DFT code and BoltzTraP2 26.3.1", "known_error": "In our tests on 28 metals, its plasma frequencies missed the measured ones by 13% in the median and were mostly too high, most of all in the magnets Fe and FeSn, at 1.7 and 2.6 times the measured."}, "notes": ["BoltzTraP2 interpolated the bands from 1890 irreducible k-points. The sums over the Fermi surface are at 300 K, without spin–orbit coupling. The plasma frequency is Drude's, unscreened. All electrons are taken to have one mean free path λ, which isn't calculated. Correlations that make electrons heavier are left out."], "structure": {"cell": {"a": 3.312, "c": 16.562}, "sites": [["Sc", "1a", 0, 0, 0], ["Sc", "2g", 0, 0, 0.1973], ["Sc", "2g", 0, 0, 0.3948], ["Pd", "2h", 0.5, 0.5, 0.0983], ["Pd", "2h", 0.5, 0.5, 0.2959], ["Au", "1d", 0.5, 0.5, 0.5]], "relaxed_in": "r²SCAN", "starting_structure": "a calculated one from the Alexandria database"}, "values": {"plasma_frequency_eV": 6.0, "rms_fermi_velocity_1e5_m_per_s": 6.27, "resistivity_times_mean_free_path_1e-16_ohm_m2": 8.85, "lowest_plasma_frequency_eV": 5.69, "highest_plasma_frequency_eV": 6.16, "resistivity_times_mean_free_path_along_best_axis_1e-16_ohm_m2": 8.46, "resistivity_times_mean_free_path_along_worst_axis_1e-16_ohm_m2": 9.75}, "ground_state": {"method": "r²SCAN", "program": "dft", "energy_above_hull_meV_per_atom": 3, "magnetic_order": "none"}, "notes_on_the_results": {"notes": ["The plasma frequency is 6.16 eV in the ab plane and 5.69 along c, with a root mean square of 6.00. On their own k-mesh, these sums have 0.64 states per eV and atom at the Fermi level.", "The resistivity times λ is 8.46 × 10⁻¹⁶ Ω m² in the ab plane and 9.75 along c, with a harmonic mean of 8.85."]}, "run_times": {"this_property": ["r²SCAN single point with band energies (10 atoms, 288 k-points, bands at 56 k-points): 20 s on 4 vCPUs (AMD EPYC).", "r²SCAN single point with band energies, 9 runs (10 atoms, 288 k-points): from 14 s (bands at 128 k-points) to 33 s (bands at 945 k-points) on 16 vCPUs (AMD EPYC), summing to 3.4 min.", "BoltzTraP2, band interpolation and Boltzmann transport, 5 runs (10 atoms, 10 bands): from 13 s (56 irreducible k-points) to 51 s (1,890 irreducible k-points) on 4 vCPUs (AMD EPYC), summing to 1.9 min.", "Together these used 63 vCPU-minutes."]}}